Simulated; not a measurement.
{"formula": "Ni7Pt3", "space_group": "Pmm2", "property": "magnetic ground state among collinear orders", "method": {"name": "r²SCAN", "program": "dft", "known_error": "On metals of V to Ni other than oxides and halides in our tests, it told rightly whether a magnet has a net moment or is an antiferromagnet in 82 of 96, made strong magnets' net moments 14% too large on average, and gave moments to 13 of 22 that have no magnetic order. Its competing phases and elements may have used any of our builds. Put on one zero, their energies agreed within 0.13 meV per atom in nine of ten, but about one magnetic run in fifty ended in another state."}, "notes": ["The moments are spins alone, and a site's is that within a sphere whose radius is about 0.4 of its atom's shortest bond.", "A label such as Ni1 counts that element's sites, in the structure's order.", "The values with spin–orbit coupling rest on a further run, with no atom moved and the spins started along c. All the others leave it out.", "Moments that are too large can reverse the polarisation's sign, as they do in iron.", "In our tests r²SCAN made most magnetic metals' net moments too large, a few by over half. A weak moment can be several times too large, and even a large one may not be real."], "caution": "Some of these results are doubtful; see the notes after them.", "values": {"magnetic_order": "ferromagnetic", "kind_of_order_is_decided_in_this_method": true, "net_moment_μB_per_formula_unit": 6.61, "magnetisation_T": 0.63, "site_moments_μB": {"Ni1": 0.88, "Ni2": 0.86, "Ni3": 0.86, "Ni4": 0.93, "Ni5": 0.85, "Ni6": 0.87, "Ni7": 0.89, "Pt1": 0.32, "Pt2": 0.38, "Pt3": 0.33}, "spin_polarisation_at_fermi_level_percent": -66, "with_spin_orbit": {"sizes_of_spin_moments_μB": {"Ni": 0.85, "Pt": 0.31}, "net_spin_moment_μB_per_formula_unit": 6.36}, "without_it_on_the_same_k_points": {"sizes_of_spin_moments_μB": {"Ni": 0.86, "Pt": 0.33}, "net_spin_moment_μB_per_formula_unit": 6.46}, "list_of_orders": [{"order": "parallel spins", "energy_meV_per_magnetic_atom": 0}, {"order": "spins opposed in none of the Ni1–Ni2 pairs at 2.39 Å, none of the Ni2–Ni5 pairs at 2.48 Å, none of the Ni3–Ni4 pairs at 2.79 Å, all of the Ni7–Pt3 pairs at 3.05 Å and none of the Ni3–Pt3 pairs at 4.72 Å", "energy_meV_per_magnetic_atom": 5.5}, {"order": "spins opposed in none of the Ni1–Ni2 pairs at 2.39 Å, none of the Ni2–Ni5 pairs at 2.48 Å, all of the Ni3–Ni4 pairs at 2.79 Å, none of the Ni7–Pt3 pairs at 3.05 Å and all of the Ni3–Pt3 pairs at 4.72 Å (0.3 μB on only half of the Pt)", "energy_meV_per_magnetic_atom": 14.5}, {"order": "spins opposed in all of the Ni1–Ni2 pairs at 2.39 Å, none of the Ni2–Ni5 pairs at 2.48 Å, none of the Ni3–Ni4 pairs at 2.79 Å, none of the Ni7–Pt3 pairs at 3.05 Å and none of the Ni3–Pt3 pairs at 4.72 Å", "energy_meV_per_magnetic_atom": 39}]}, "structure": {"cell": {"a": 2.631, "b": 3.492, "c": 13.256}, "sites": [["Ni", "1a", 0, 0, 0], ["Ni", "1a", 0, 0, 0.1804], ["Ni", "1a", 0, 0, 0.3628], ["Ni", "1a", 0, 0, 0.5729], ["Ni", "1d", 0.5, 0.5, 0.0915], ["Ni", "1d", 0.5, 0.5, 0.2729], ["Ni", "1d", 0.5, 0.5, 0.9085], ["Pt", "1a", 0, 0, 0.806], ["Pt", "1d", 0.5, 0.5, 0.4666], ["Pt", "1d", 0.5, 0.5, 0.6781]], "relaxed_in": "r²SCAN", "starting_structure": "a calculated one from the Alexandria database"}, "ground_state": {"method": "r²SCAN", "program": "dft", "energy_above_hull_meV_per_atom": 70}, "notes_on_the_results": {"notes": ["By their coarse meshes of k-points, the list's energies can be several meV off.", "The polarisation is averaged over about 0.1 eV, and is negative since it favours the minority spin.", "Another structure of this formula, one from Alexandria in space group C2/m, lies 65 meV per atom below the crystal.", "This is the lowest state found from 54 collinear starts. The list's distances and energies, per Ni, are from rougher runs with fewer k-points, on the structure relaxed from parallel spins. With the two compared states relaxed and with the full k-points, the best other state lies 5.4 meV per Ni higher. The list leaves out further states, from +18.6 up."]}}